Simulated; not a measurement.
{"formula": "BiCo2GaS6", "space_group": "P2_1/m", "property": "electric field gradients and quadrupole couplings", "method": {"name": "r²SCAN", "program": "dft", "known_error": "In our tests on 74 crystals, 83 quadrupole couplings of various elements lay typically 10% from the measured ones, and within 25% four times in five, though small ones can be far off."}, "notes": ["The gradients are for atoms at rest. Vzz is the tensor's principal value of largest size. A coupling is the size of eQVzz/h, for the isotope's tabulated quadrupole moment Q (Stone, IAEA, INDC(NDS)-0833, 2021, and for Bi arXiv:2503.19488). A site's number counts its element's sites in the structure's order. The gradients are calculated with harder PAW data than usual, which can change the gradients at elements other than Bi by about a tenth.", "Spin–orbit coupling is left out, which can move the gradients at and beside Bi. In our tests it moved some heavy elements' by next to nothing, and Bi's in Bi₂Se₃ by over half.", "The remaining notes are on the crystal's structure and ground state.", "Without spin–orbit coupling, the gap in r²SCAN of a compound of Pb, Bi or Po can be far wider than the real one, as it is in PbTe and Bi₂Te₃."], "caution": "Some of these results are doubtful; see the notes after them.", "structure": {"cell": {"a": 10.392, "b": 3.55, "c": 11.156, "beta": 114.93}, "sites": [["Bi", "2e", 0.0916, 0.25, 0.3599], ["Co", "2e", 0.2511, 0.25, 0.7562], ["Co", "2e", 0.4619, 0.25, 0.3598], ["Ga", "2e", 0.6548, 0.25, 0.9099], ["S", "2e", 0.0622, 0.25, 0.8123], ["S", "2e", 0.2562, 0.25, 0.1592], ["S", "2e", 0.4493, 0.25, 0.7147], ["S", "2e", 0.6269, 0.25, 0.5665], ["S", "2e", 0.6421, 0.25, 0.1064], ["S", "2e", 0.8495, 0.25, 0.3881]], "relaxed_in": "r²SCAN", "starting_structure": "a calculated one from the Open Quantum Materials Database"}, "values": {"sites": {"Bi": {"Vzz_1e21_V_per_m2": 36.3, "asymmetry": 1.0, "isotope": "209Bi", "quadrupole_coupling_size_MHz": 371, "highest_NQR_line_MHz": 56.5}, "Co1": {"Vzz_1e21_V_per_m2": -2.43, "asymmetry": 0.17, "isotope": "59Co", "quadrupole_coupling_size_MHz": 24.7, "highest_NQR_line_MHz": 5.27}, "Co2": {"Vzz_1e21_V_per_m2": -2.61, "asymmetry": 0.12, "isotope": "59Co", "quadrupole_coupling_size_MHz": 26.5, "highest_NQR_line_MHz": 5.66}, "Ga": {"Vzz_1e21_V_per_m2": -5.56, "asymmetry": 0.64, "isotope": "69Ga", "quadrupole_coupling_size_MHz": 23.0, "highest_NQR_line_MHz": 12.3}, "S1": {"Vzz_1e21_V_per_m2": 5.17, "asymmetry": 0.76, "isotope": "33S", "quadrupole_coupling_size_MHz": 8.68, "highest_NQR_line_MHz": 4.74}, "S2": {"Vzz_1e21_V_per_m2": -4.48, "asymmetry": 0.1, "isotope": "33S", "quadrupole_coupling_size_MHz": 7.51, "highest_NQR_line_MHz": 3.76}, "S3": {"Vzz_1e21_V_per_m2": 3.59, "asymmetry": 0.11, "isotope": "33S", "quadrupole_coupling_size_MHz": 6.02, "highest_NQR_line_MHz": 3.02}, "S4": {"Vzz_1e21_V_per_m2": 1.91, "asymmetry": 0.8, "isotope": "33S", "quadrupole_coupling_size_MHz": 3.2, "highest_NQR_line_MHz": 1.76}, "S5": {"Vzz_1e21_V_per_m2": -10.1, "asymmetry": 0.59, "isotope": "33S", "quadrupole_coupling_size_MHz": 17.0, "highest_NQR_line_MHz": 8.98}, "S6": {"Vzz_1e21_V_per_m2": -2.27, "asymmetry": 0.15, "isotope": "33S", "quadrupole_coupling_size_MHz": 3.8, "highest_NQR_line_MHz": 1.91}}}, "ground_state": {"method": "r²SCAN", "program": "dft", "energy_above_hull_meV_per_atom": 63, "magnetic_order": "none"}, "notes_on_the_results": {"notes": ["By Löwdin's projections, Bi's p orbital along the axis of Vzz holds 0.68 electrons, and the two across it 0.78 each on average. These counts move charge from anions to cations, so they compare only between sites with like neighbours, and to about 0.03 electron. In our tests an imbalance of under 0.2 electron followed the gradient poorly.", "Where the asymmetry is near 1, Vzz's sign and axis say little."]}, "run_times": {"this_property": ["r²SCAN single point with electric field gradients (20 atoms, 120 k-points, 800 eV cutoff): 41 s on 16 vCPUs (AMD EPYC).", "r²SCAN single point (20 atoms, 120 k-points): 26 s on 16 vCPUs (AMD EPYC).", "Together these used 18 vCPU-minutes."]}}